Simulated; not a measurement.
{"formula": "Co2SnAs", "space_group": "P2_1/c", "property": "Bader charges", "method": {"name": "r²SCAN, with Bader's analysis of the density", "program": "our DFT code", "known_error": "In our tests on over 100 crystals, our DFT code's and VASP's mean charges of an element differed by 0.01 e in the median, and by about 0.3 e at most, in perchlorates, where our DFT code's match a calculation with all the electrons."}, "notes": ["Sites are numbered by element in the order of the structure's list, and are given only where an element's atoms differ by 0.05 e or more.", "A Bader charge is not an oxidation state: in a salt it's usually smaller, and in an alloy it also counts how the atoms share the space.", "Our own script averages the atoms' charges, and gives any maximum of the density on a bond between two like atoms of a non-metal or metalloid to those atoms.", "Electrons between the atoms, as in an electride, count as an atom's unless the density has a maximum there.", "The values leave out spin–orbit coupling.", "The remaining notes are on the crystal's structure and ground state.", "r²SCAN puts the magnetic metals Cr, Fe and Co too low in energy beside many of their compounds, so one that has been made can seem unstable, most of all where that element is among its competing phases. r²SCAN puts grey tin, the reference for Sn, about 0.1 eV per atom too far below white tin, the metal (against the real difference in Mehl et al., arXiv:2010.07168). So a metal's formation energy can be about 0.1 eV too high for each Sn atom, as our fit to measured intermetallics also finds, with a wide scatter. That changes its energy above the hull only where elemental Sn is a competing phase."], "caution": "The crystal's structure or ground state is in some doubt; see the notes after the results.", "values": {"mean_charges_e": {"Co": -0.07, "Sn": 0.41, "As": -0.27}, "charges_of_unlike_sites_e": {"Co1": 0.04, "Co2": -0.18}, "mean_basin_volumes_Å3": {"Co": 12.0, "Sn": 18.4, "As": 16.1}}, "structure": {"cell": {"a": 7.089, "b": 6.19, "c": 5.328, "beta": 90.19}, "sites": [["Co", "4e", 0.0919, 0.2052, 0.4972], ["Co", "4e", 0.3295, 0.7191, 0.0036], ["Sn", "4e", 0.3829, 0.1002, 0.2193], ["As", "4e", 0.1224, 0.5622, 0.2989]], "relaxed_in": "r²SCAN", "starting_structure": "a calculated one from the Alexandria database"}, "ground_state": {"method": "r²SCAN", "program": "our DFT code", "energy_above_hull_meV_per_atom": 27, "magnetic_order": "antiferromagnetic"}, "notes_on_the_results": {"notes": ["The remaining notes are on the crystal's structure and ground state.", "DFT often gives a metal weak moments that the real one lacks, so this one's may not be real.", "The ground state's bands, in r²SCAN, touch or overlap only slightly, and that functional can close a real gap."]}, "run_times": {"this_property": ["Our DFT code, r²SCAN single point with Bader charges (16 atoms, 420 k-points, spin-polarised): 11 min on 16 vCPUs (Intel Xeon)."]}}